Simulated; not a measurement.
{"material": "I4₁md NbP(001) on I4/m Nb₄N₅(001)", "family": "joints between two conductors", "design": {"substrate": "Nb4N5", "film": "NbP", "fit": 1}, "method": "One abrupt interface between two stoichiometric slabs in vacuum, at 0 K, with the film strained to the substrate. Indices are on the axes of each space group's standard setting. Each crystal was relaxed beforehand in r²SCAN+rVV10 in VASP. The learned potential PET-MAD ranked its faces and endings, and with D3 chose the arrangement, and but for magnetic metals and some other magnets set the film's thinning and inner displacements and each slab's far face, which DFT holds as they are. On earlier builds of our DFT code (PAW, 480 eV, dipole correction), r²SCAN+rVV10 first relaxed up to 6 Å on each side of the interface, and the same atoms of each slab alone, for up to three pairs of endings. The reported pair is the one that then had the highest work of separation less the cost of its two cuts, which is the potential's less what the bare slabs gain in DFT. The (001) of NbP is cut with its metal outermost. Wherever its bare slab's outer plane isn't yet wholly of P, the method starts that slab again with its outer bilayer slid and turned over, so that each Nb lies over an atom of P in the next bilayer, and each P over one of Nb. The film is then joined to the substrate again. PET-MAD, with D3, tries 48 placings of the two relaxed slabs as rigid bodies, and r²SCAN+rVV10 relaxes the best. That cell ends 0.60 J/m² above the first, so the first is reported. In the reported joined cell, NbP's outer plane is still wholly of Nb. The other bare slab is the search's own, and may not be its lowest.", "check_against_measurements": {"summary": "The works were compared with published values for 30 pairs. The 6 pairs of solid elements, whose values rest on estimated surface energies, were 0.27 J/m² off (root mean square), but the 24 of a metal on a carbide, nitride or boride, mostly measured as liquid drops and then raised by 28% (the median by which the solid metals' calculated surface energies exceed their liquids' measured surface tensions), were 1.3 J/m² too high on average, and their differences hardly beat predicting none (1.15 against 1.26 J/m²). The work functions of 41 faces, nearly all of elements, were 0.31 eV off, and 0.11 eV too low on average. Works between other compounds, and the distance, are unchecked. About a fifth of the library was added after this comparison: most of its magnets, ordered alloys and semimetals, every crystal of over 24 atoms, and those with Pr, Nd or a noble gas.", "properties": {"work of separation": {"bar": "missed, with an error in a change of 1.18 J/m², against a bar of 0.45 and 1.44 for predicting no change", "least_change_taken_as_resolved": "1.45 J/m²"}, "contact potential": {"bar": "missed, with an error in a change of 0.41 eV, against a bar of 0.30 and 0.82 for predicting no change", "least_change_taken_as_resolved": "0.45 eV"}}}, "warnings": ["Nothing tests how far the two crystals would react in time, or whether this interface could be grown. Other faces, endings or oxygen contents can give very different values."], "caution": "Some of these results are doubtful; see the notes after them.", "substrate": {"formula": "Nb4N5", "space_group": "I4/m", "lattice_lengths_A": [6.866, 6.866, 4.275], "face": "(001)", "cells_in_the_ending": 1, "outer_planes_before_relaxing": "Nb₄N₅, Nb₄N₅ at 2.1 Å", "on_the_relaxed_bare_face": "each element's outermost atom lies at a depth of 0.0 Å for N and 0.4 Å for Nb", "bare_work_function_eV": 3.08}, "film": {"formula": "NbP", "space_group": "I4_1md", "lattice_lengths_A": [3.334, 3.334, 11.399], "face": "(001)", "cells_in_the_ending": 1, "outer_planes_before_relaxing": "Nb, P at 0.9 Å, Nb at 2.8 Å", "on_the_relaxed_bare_face": "each element's outermost atom lies at a depth of 0.0 Å for P and 0.8 Å for Nb", "note": "The lattice lengths are the unstrained crystal's, and the bare levels the strained film's.", "bare_work_function_eV": 4.56}, "fit": "4 cells of NbP(001) on 1 of Nb₄N₅(001), with [100] along [100], in 47.1 Å² and 94 atoms; the film is strained by +2.9% and +2.9% in the plane and −2.6% along its normal", "values": {"work_of_separation_J_per_m2": 1.72, "shortest_distance_across_A": 2.24, "contact_potential_eV": 1.47}, "standard_errors": {}, "definitions": {"work_of_separation_J_per_m2": "The energy to part the interface into two relaxed slabs, with the film still strained.", "shortest_distance_across_A": "The shortest distance between an atom of the substrate and one of the film.", "contact_potential_eV": "The film's work function less the substrate's, on the bare faces that join."}, "search": ["the learned potential PET-MAD, with D3's dispersion, relaxed 32 placings, and has a work of separation of 2.90 J/m² for this one, against its own bare slabs", "Nb₄N₅ ends, before relaxing and in one cell of its face, in Nb₄N₅, Nb₄N₅ at 2.1 Å", "NbP ends, before relaxing and in one cell of its face, in Nb, P at 0.9 Å, Nb at 2.8 Å"], "other_endings": [], "bonding": "shortest distance across 2.24 Å (Nb–N, the film's atom first); contacts within 1.17 times their covalent radii and 0.7 Å of both atoms' shortest: Nb–N 14.9 per nm² at 2.24–2.53 Å, Nb–Nb 8.5 per nm² at 2.70–2.82 Å, P–Nb 8.5 per nm² at 3.04–3.16 Å", "structure": {"cell_A": [[6.866, 0.0, 0.0], [0.0, 6.866, 0.0], [0.0, 0.0, 38.4]], "symbols": "Nb Nb Nb Nb N N N N N Nb Nb Nb Nb N N N N N Nb Nb Nb Nb N N N N N Nb Nb Nb Nb N N N N N Nb Nb Nb Nb N N N N N Nb Nb Nb Nb N N N N N P Nb P Nb P Nb P Nb P Nb P Nb P Nb P Nb P Nb P Nb P Nb P Nb P Nb P Nb P Nb P Nb P Nb P Nb P Nb P Nb", "substrate_atoms": 54, "positions_from_the_learned_potential_A": [[1.38, 4.21, 7.16], [5.49, 2.65, 7.16], [2.66, 1.38, 7.15], [4.21, 5.48, 7.16], [3.43, 3.43, 6.83], [6.18, 4.71, 6.96], [0.69, 2.15, 6.96], [2.16, 6.18, 6.96], [4.71, 0.68, 6.97], [4.92, 0.68, 9.15], [1.95, 6.19, 9.14], [6.19, 4.92, 9.14], [0.68, 1.94, 9.14], [0.0, 6.86, 9.17], [2.78, 1.38, 9.12], [4.08, 5.48, 9.12], [5.48, 2.78, 9.12], [1.38, 4.08, 9.12], [1.48, 4.15, 11.28], [5.39, 2.71, 11.27], [2.71, 1.47, 11.27], [4.15, 5.39, 11.27], [3.43, 3.43, 11.29], [6.21, 4.75, 11.29], [0.65, 2.12, 11.29], [2.11, 6.22, 11.29], [4.75, 0.64, 11.29], [4.92, 0.71, 13.4], [1.95, 6.16, 13.41], [6.16, 4.92, 13.4], [0.71, 1.94, 13.39], [6.86, 6.86, 13.39], [2.79, 1.33, 13.41], [4.08, 5.55, 13.4], [5.54, 2.79, 13.4], [1.32, 4.07, 13.39], [1.47, 4.1, 15.51], [5.4, 2.74, 15.54], [2.75, 1.48, 15.53], [4.1, 5.41, 15.53], [3.44, 3.43, 15.5], [6.2, 4.77, 15.53], [0.65, 2.09, 15.52], [2.09, 6.22, 15.52], [4.77, 0.66, 15.54], [4.94, 0.87, 17.62], [1.88, 5.9, 17.55], [5.91, 4.91, 17.6], [0.84, 1.89, 17.58], [6.85, 6.81, 17.64], [2.86, 1.38, 17.84], [3.99, 5.65, 17.68], [5.6, 2.83, 17.72], [1.37, 3.96, 17.73], [1.6, 4.97, 31.57], [3.32, 3.25, 30.76], [1.6, 6.69, 28.83], [3.31, 4.98, 27.91], [6.74, 6.69, 26.04], [1.59, 4.98, 25.15], [6.73, 4.97, 23.26], [1.6, 3.26, 22.39], [1.61, 4.98, 20.53], [3.08, 3.11, 19.42], [5.03, 4.97, 31.57], [6.75, 3.25, 30.76], [5.03, 6.69, 28.83], [6.75, 4.98, 27.91], [3.31, 6.69, 26.04], [5.02, 4.98, 25.15], [3.31, 4.97, 23.28], [5.0, 3.27, 22.36], [4.95, 4.96, 20.48], [6.73, 3.28, 19.72], [1.6, 1.54, 31.57], [3.32, 6.69, 30.76], [1.6, 3.26, 28.83], [3.31, 1.54, 27.91], [6.74, 3.26, 26.04], [1.59, 1.54, 25.15], [6.73, 1.55, 23.27], [1.61, 6.69, 22.41], [1.56, 1.56, 20.58], [3.31, 6.75, 19.71], [5.03, 1.54, 31.57], [6.75, 6.69, 30.76], [5.03, 3.26, 28.83], [6.75, 1.54, 27.91], [3.31, 3.26, 26.04], [5.02, 1.54, 25.15], [3.31, 1.55, 23.28], [5.01, 6.69, 22.38], [4.99, 1.57, 20.52], [6.76, 6.72, 19.83]], "relaxed_positions_A": [[1.38, 4.21, 7.16], [5.49, 2.65, 7.16], [2.66, 1.38, 7.15], [4.21, 5.48, 7.16], [3.43, 3.43, 6.83], [6.18, 4.71, 6.96], [0.69, 2.15, 6.96], [2.16, 6.18, 6.96], [4.71, 0.68, 6.97], [4.92, 0.68, 9.15], [1.95, 6.19, 9.14], [6.19, 4.92, 9.14], [0.68, 1.94, 9.14], [0.0, 6.86, 9.17], [2.78, 1.38, 9.12], [4.08, 5.48, 9.12], [5.48, 2.78, 9.12], [1.38, 4.08, 9.12], [1.48, 4.15, 11.28], [5.39, 2.71, 11.27], [2.71, 1.47, 11.27], [4.15, 5.39, 11.27], [3.43, 3.43, 11.29], [6.21, 4.75, 11.29], [0.65, 2.12, 11.29], [2.11, 6.22, 11.29], [4.75, 0.64, 11.29], [4.9, 0.74, 13.49], [1.94, 6.15, 13.48], [6.14, 4.91, 13.49], [0.72, 1.95, 13.47], [6.85, 6.87, 13.43], [2.77, 1.33, 13.4], [4.08, 5.55, 13.4], [5.55, 2.79, 13.4], [1.32, 4.08, 13.39], [1.46, 4.1, 15.54], [5.37, 2.75, 15.54], [2.76, 1.47, 15.56], [4.1, 5.38, 15.55], [3.42, 3.43, 15.54], [6.21, 4.77, 15.58], [0.64, 2.07, 15.54], [2.08, 6.21, 15.56], [4.79, 0.63, 15.57], [4.94, 0.83, 17.63], [1.88, 5.99, 17.63], [5.98, 4.92, 17.67], [0.78, 1.85, 17.62], [6.83, 6.81, 17.61], [2.85, 1.37, 17.89], [4.02, 5.63, 17.72], [5.6, 2.8, 17.75], [1.35, 3.99, 17.81], [1.63, 4.98, 31.7], [3.35, 3.27, 30.89], [1.63, 6.7, 28.96], [3.35, 4.99, 28.04], [6.77, 6.71, 26.18], [1.62, 4.99, 25.28], [6.76, 4.99, 23.39], [1.63, 3.28, 22.5], [1.66, 5.01, 20.61], [3.08, 3.13, 19.44], [5.06, 4.98, 31.7], [6.78, 3.27, 30.89], [5.06, 6.7, 28.96], [6.78, 4.99, 28.04], [3.34, 6.71, 26.18], [5.05, 4.99, 25.28], [3.34, 4.98, 23.4], [5.04, 3.27, 22.45], [5.05, 4.96, 20.56], [6.85, 3.29, 19.76], [1.63, 1.55, 31.7], [3.35, 6.7, 30.89], [1.63, 3.27, 28.96], [3.35, 1.55, 28.04], [6.77, 3.27, 26.18], [1.62, 1.56, 25.28], [6.76, 1.56, 23.39], [1.65, 6.7, 22.5], [1.6, 1.56, 20.65], [3.36, 6.73, 19.76], [5.06, 1.55, 31.7], [6.78, 6.7, 30.89], [5.06, 3.27, 28.96], [6.78, 1.55, 28.04], [3.34, 3.27, 26.18], [5.05, 1.56, 25.28], [3.34, 1.56, 23.4], [5.04, 6.7, 22.46], [5.05, 1.59, 20.58], [6.79, 6.73, 19.85]], "largest_force_eV_per_A": 0.05}, "notes_on_the_results": {"warnings": ["Alone, the slab of NbP has rearranged, moving an atom of Nb by 2.0 Å. Its bare levels are that slab's, and the work is measured against it.", "The new slab is one more start, and not a search of the face's reconstructions, and the second joined cell is one more placing. A lower joined cell would have a higher work, and could have another line-up and dipole. The comparison with measurements had each search's own bare slabs and joined cell, so it doesn't test a work that is found this way."]}, "run_times": ["structure search with the learned potential PET-MAD and D3 (94 atoms): 121 s on 16 vCPUs (Intel Xeon).", "r²SCAN+rVV10 relaxation of a slab in our DFT code, 3 runs (40 to 94 atoms): 43 to 117 s each on 16 vCPUs (AMD EPYC).", "r²SCAN+rVV10 single point of a slab in our DFT code, 3 runs (40 to 94 atoms): 25 to 148 s each on 16 vCPUs (AMD EPYC, Intel Xeon).", "r²SCAN+rVV10 single point of a slab in our DFT code, 2 runs (94 atoms): 158 to 178 s each on 16 vCPUs (AMD EPYC).", "r²SCAN+rVV10 single point of a slab in our DFT code, 3 runs (40 to 54 atoms): 49 to 79 s each on 8 vCPUs (AMD EPYC).", "r²SCAN+rVV10 relaxation of a slab in our DFT code, 2 runs (40 to 94 atoms): 48 to 447 s each on 8 vCPUs (AMD EPYC).", "search of a film's placings with the learned potential PET-MAD and D3 (94 atoms): 79 s on 16 vCPUs (AMD EPYC)."]}